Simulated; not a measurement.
{"formula": "Ba2Sc2O5", "space_group": "Pbam", "property": "lattice thermal conductivity", "of": {"temperature_K": 300}, "method": {"name": "the phonons' Boltzmann equation with three-phonon, four-phonon and isotope scattering, and wave-like tunnelling between branches, on forces from r²SCAN", "program": "The DFT code, phono3py 4.13 and FourPhonon 1.3, with our own scripts for the force constants", "known_error": "In our test of r²SCAN near 300 K on 44 crystals that are bonded in three dimensions, it lay typically 13% above single crystals' measured values and 50% above polycrystals', and one in ten was off by a factor of 2."}, "notes": ["The crystal is taken as perfectly ordered, and any mixing of its elements on one kind of site, as in a solid solution, would usually lower the conductivity, and greatly if their masses differ widely.", "The conductivity is a mean over directions, for the perfect lattice as it is at 0 K, whether or not that survives to this temperature.", "The force constants were fitted to the forces in 78 randomly displaced supercells, with Born charges found by perturbation theory with r²SCAN.", "The strongest bonds set the cubic forces' share, which says little of a loosely held atom.", "The carriers' medians are weighted by the heat that each mode carries, and that of the free path needn't be the product of the other two. These medians follow whichever modes still carry the heat, so more scattering can raise them.", "Branches are counted from the lowest at each wavevector.", "The phonons' mesh has 585 wavevectors, and a listed mode's share of the heat is that of all its equivalent wavevectors together. The modes nearest Γ also stand for the longer waves that the mesh misses, so their shares, and those of the lowest frequencies, depend on the mesh.", "Tunnelling between branches is in the conductivity, and is left out of the shares of the heat and of the medians.", "The grains' walls are taken to scatter every phonon. The values by axis within one grain have the bulk crystal's tunnelling.", "Wavevectors q are in the reciprocal axes of the conventional cell.", "The remaining notes are on the crystal's structure and ground state.", "The gap in r²SCAN is typically 20 to 30% too narrow, by our tests."], "structure": {"cell": {"a": 5.967, "b": 11.808, "c": 3.996}, "sites": [["Ba", "4g", 0.2344, 0.1264, 0], ["Sc", "4h", 0.2364, 0.8674, 0.5], ["O", "2b", 0, 0, 0.5], ["O", "4g", 0.1928, 0.4013, 0], ["O", "4h", 0.0202, 0.742, 0.5]], "relaxed_in": "r²SCAN", "starting_structure": "a calculated one from the Materials Project"}, "values": {"conductivity_W_per_m_K": 4.2, "conductivity_by_axis_W_per_m_K": {"a": 4.8, "b": 3.8, "c": 4.0}, "isotopically_pure_conductivity_W_per_m_K": 4.2, "conductivity_in_100_nm_grains_W_per_m_K": 3.0, "conductivity_by_axis_within_one_100_nm_grain_W_per_m_K": {"a": 3.4, "b": 2.7, "c": 2.9}, "frequency_below_which_heat_is_carried_in_100_nm_grains_cm-1": {"50%": 77, "90%": 347}, "percent_of_heat_by_the_lowest_three_branches_in_100_nm_grains": 48, "lattice_thermal_diffusivity_mm2_per_s": 1.9, "isochoric_heat_capacity_MJ_per_m3_K": 2.2, "heat_carriers": {"median_free_path_nm": 28, "median_speed_km_per_s": 2.8, "median_lifetime_ps": 8.9, "percent_of_heat_capacity_that_carries_half_the_heat": 0.78}, "frequency_below_which_heat_is_carried_cm-1": {"50%": 57, "90%": 311}, "percent_of_heat_by_frequency_cm-1": {"0 to 50": 43, "50 to 100": 29, "100 to 150": 4, "150 to 200": 4, "200 to 250": 5, "250 to 300": 4, "300 to 350": 4, "350 to 400": 2, "over 400": 5}, "percent_of_heat_by_branch": {"1": 21, "2": 21, "3": 20, "4": 3, "5": 4, "6": 1, "7 to 54": 30}, "modes_that_carry_the_most_heat": [{"branch": 3, "at": "q = (1/9, 0, 0)", "equivalent_wavevectors": 2, "frequency_cm-1": 36, "speed_km_per_s": 5.5, "lifetime_ps": 44, "percent_of_heat": 3.5}, {"branch": 3, "at": "q = (0, 1/5, 1/13)", "equivalent_wavevectors": 4, "frequency_cm-1": 50, "speed_km_per_s": 5.6, "lifetime_ps": 21, "percent_of_heat": 2.8}, {"branch": 3, "at": "q = (1/9, 1/5, 0)", "equivalent_wavevectors": 4, "frequency_cm-1": 47, "speed_km_per_s": 5.1, "lifetime_ps": 24, "percent_of_heat": 2.6}, {"branch": 3, "at": "q = (0, 1/5, 0)", "equivalent_wavevectors": 2, "frequency_cm-1": 31, "speed_km_per_s": 5.3, "lifetime_ps": 41, "percent_of_heat": 2.6}, {"branch": 3, "at": "q = (0, 0, 1/13)", "equivalent_wavevectors": 2, "frequency_cm-1": 35, "speed_km_per_s": 5.2, "lifetime_ps": 33, "percent_of_heat": 2.3}, {"branch": 2, "at": "q = (1/9, 1/5, 1/13)", "equivalent_wavevectors": 8, "frequency_cm-1": 36, "speed_km_per_s": 3.2, "lifetime_ps": 26, "percent_of_heat": 2.0}, {"branch": 2, "at": "q = (0, 0, 1/13)", "equivalent_wavevectors": 2, "frequency_cm-1": 22, "speed_km_per_s": 3.4, "lifetime_ps": 60, "percent_of_heat": 1.9}, {"branch": 2, "at": "q = (0, 1/5, 0)", "equivalent_wavevectors": 2, "frequency_cm-1": 20, "speed_km_per_s": 3.4, "lifetime_ps": 70, "percent_of_heat": 1.8}], "heat_capacity_weighted_anharmonic_linewidth_percent_of_frequency": 2.5, "cubic_forces_at_classical_thermal_displacements_percent_of_harmonic": 16, "four_phonon_percent_of_heat_carrying_phonons_scattering": 5, "tunnelling_percent_of_conductivity": 11}, "ground_state": {"method": "r²SCAN", "program": "dft", "energy_above_hull_meV_per_atom": 18, "magnetic_order": "none"}, "notes_on_the_results": {"notes": ["The conductivity would be 5% higher without four-phonon scattering, and unchanged in the relaxation-time approximation.", "Our own correction for the longest sound waves, which phono3py's mesh samples poorly, gives 12% of the conductivity.", "Tunnelling isn't calculated again for the mean values without four-phonon scattering, with one isotope of each element and in grains, but is held at 0.45 W/(m K).", "By the fitted force constants, the lowest optical mode at Γ is 72 cm⁻¹, moving the atoms mostly along a, with 83% of its kinetic energy on Ba and 11% on Sc; and the lowest mode of the waves that double the cell, at q = (0, 1/2, 0), is 45 cm⁻¹, moving the atoms mostly along a, with 70% of its kinetic energy on Ba, 17% on Sc and 13% on O.", "A separate calculation of its harmonic spectrum, by frozen waves, found no imaginary mode at its own wavevectors."]}, "run_times": {"this_property": ["Drawing of randomly displaced supercells: 1 s on 4 vCPUs (AMD EPYC).", "r²SCAN single point, 48 runs: from 7 s (90 atoms, 2 k-points) to 20 s (90 atoms, 6 k-points) on 16 vCPUs, summing to 8.5 min.", "r²SCAN single point, 34 runs: from 12 s (54 atoms, 2 k-points) to 34 s (72 atoms, 3 k-points) on 4 vCPUs (AMD EPYC), summing to 13 min.", "r²SCAN DFPT permittivity and Born charges with their ground state (18 atoms, 32 k-points, further k-points of its own for the field's response): 17 s on 16 vCPUs (AMD EPYC).", "phono3py and FourPhonon, phonon Boltzmann transport with three-phonon scattering and randomly sampled four-phonon processes, after a fit of force constants to given forces (18 atoms, 585 three-phonon q-points): 6.3 min on 16 vCPUs (AMD EPYC).", "Together these used 4.9 vCPU-hours."]}}